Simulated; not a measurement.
{"formula": "NaBa3NbO6", "space_group": "R-3c", "property": "band gap", "method": {"name": "HSE06, without phonons or spin–orbit coupling, but for the values that name the coupling", "program": "dft"}, "notes": ["Coordinates of k are in the reciprocal axes of the conventional cell."], "values": {"band_gap_eV": 4.64, "gap_type": "direct", "valence_top_at": "zone-boundary point k = (0.5, 0.5, 0)", "conduction_bottom_at": "zone-boundary point k = (0.5, 0.5, 0)", "least_direct_gap_eV": 4.64, "band_gap_with_spin_orbit_eV": 4.63}, "structure": {"cell": {"a": 10.29, "c": 11.934}, "sites": [["Na", "6a", 0, 0, 0.25], ["Ba", "18e", 0.3525, 0, 0.25], ["Nb", "6b", 0, 0, 0], ["O", "36f", 0.0204, 0.1688, 0.4019]], "relaxed_in": "r²SCAN", "starting_structure": "a calculated one from the Materials Project"}, "ground_state": {"method": "r²SCAN", "program": "dft", "energy_above_hull_meV_per_atom": 0, "band_gap_eV": 3.63, "magnetic_order": "none"}, "notes_on_the_results": {"notes": ["The gap with spin–orbit coupling is HSE06's, less the 0.01 eV that the coupling takes from the gap in r²SCAN on this structure."], "on_the_method": {"known_error": "In our tests on 35 oxides of early transition metals to which it gave over 4 eV, HSE06's gap was always wider than the measured one, mostly an edge of absorption, by 1.0 eV on average."}}, "run_times": {"this_property": ["HSE06 single point with band energies (22 atoms, 3×3×3 k-mesh, bands at 3 k-points): 35 s on 16 vCPUs (AMD EPYC).", "r²SCAN+SOC single point with band energies (22 atoms, 32 k-points, with a search for the band edges over many further k-points): 16 s on 16 vCPUs (AMD EPYC).", "Together these used 14 vCPU-minutes.", "Of these, the runs added for a study of the band edges with spin–orbit coupling (methods run: r²SCAN+SOC) used 4.3 vCPU-minutes.", "A calculation may also rest on runs that weren't added for it."]}}